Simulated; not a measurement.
{"formula": "SrGa2S4", "space_group": "Fddd", "property": "phonon spectrum", "method": {"name": "harmonic phonons by finite displacements in r²SCAN", "program": "The DFT code for the forces and phonopy 4.13 for the interpolation, with our own scripts for the force constants and sums", "known_error": "In our tests of r²SCAN on insulators without moments, the highest optical frequency at Γ, without any longitudinal shift, was typically 1.3% from the measured one (91 crystals) and the entropy at 298 K 1.2% (62), with nine in ten within about 6 and 4%, but one soft polar mode was 30% too low."}, "notes": ["The force constants are from frozen waves at 2 distinct wavevectors, on a superlattice that is at least 12 Å across.", "The LO–TO splitting is from Born charges and ε∞ found by perturbation theory with r²SCAN.", "The sums over the modes are given whether or not the crystal survives to each temperature, and leave out anharmonicity and thermal expansion.", "An instability between the calculated wavevectors could be missed, as could a weak one to a uniform strain.", "The Debye temperature is that of a Debye spectrum with the same mean frequency, and can lie far from the usual one, which rests on the sound waves.", "A negative frequency is an imaginary one.", "Wavevectors q are in the reciprocal axes of the conventional cell. After ≡ comes the shortest equivalent one.", "The remaining notes are on the crystal's structure and ground state.", "The gap in r²SCAN is typically 20 to 30% too narrow, by our tests."], "caution": "Some of these results are doubtful; see the notes after them.", "structure": {"origin_choice": 2, "cell": {"a": 12.257, "b": 20.592, "c": 21.041}, "sites": [["Sr", "8a", 0.125, 0.125, 0.125], ["Sr", "8b", 0.125, 0.125, 0.625], ["Sr", "16g", 0.125, 0.125, 0.3733], ["Ga", "32h", 0.0858, 0.3037, 0.2498], ["Ga", "32h", 0.1235, 0.2627, 0.7505], ["S", "32h", 0.0011, 0, 0.9182], ["S", "32h", 0.0012, 0.2503, 0.6685], ["S", "32h", 0.0062, 0.3451, 0.499], ["S", "32h", 0.0149, 0.0773, 0.751]], "relaxed_in": "r²SCAN", "starting_structure": "a calculated one from the Materials Project"}, "values": {"has_imaginary_modes": false, "highest_frequency_cm-1": 409, "optical_frequencies_at_gamma_cm-1": [57, 66, 67, 68, 69, 70, 71, 71, 73, 74, 75, 75, 78, 79, 79, 79, 79, 79, 80, 80, 81, 82, 83, 84, 87, 90, 91, 91, 92, 92, 93, 96, 103, 104, 104, 106, 106, 108, 108, 108, 110, 110, 112, 112, 118, 118, 118, 120, 123, 125, 127, 129, 130, 132, 134, 136, 140, 142, 143, 148, 149, 152, 153, 155, 162, 164, 164, 170, 172, 172, 172, 173, 174, 177, 177, 178, 178, 178, 181, 182, 182, 186, 187, 189, 190, 191, 193, 193, 195, 196, 198, 201, 204, 205, 206, 208, 208, 209, 209, 213, 213, 268, 268, 278, 279, 282, 285, 285, 287, 288, 290, 291, 292, 292, 293, 296, 298, 300, 301, 308, 308, 309, 309, 315, 316, 326, 327, 328, 329, 330, 333, 335, 335, 336, 336, 352, 352, 353, 354, 354, 355, 355, 358, 359, 360, 361, 361, 362, 367, 371, 371, 377, 377, 387, 387, 389, 389, 392, 393, 394, 395, 399, 401, 408, 408], "frequencies_at_zone_boundary_cm-1": {"q = (1, 0, 0) ≡ (0, 1, 1)": [52, 52, 52, 52, 58, 58, 58, 58, 59, 59, 61, 61, 70, 70, 77, 77, 80, 80, 82, 82, 84, 84, 90, 90, 91, 91, 91, 91, 92, 92, 94, 94, 96, 96, 98, 98, 102, 102, 102, 102, 107, 107, 111, 111, 111, 111, 113, 113, 115, 115, 116, 116, 119, 119, 119, 119, 130, 130, 139, 139, 148, 148, 151, 151, 157, 157, 158, 158, 164, 164, 167, 167, 173, 173, 174, 174, 176, 176, 177, 177, 179, 179, 181, 181, 184, 184, 184, 184, 195, 195, 196, 196, 196, 196, 198, 198, 209, 209, 210, 210, 218, 218, 218, 218, 277, 277, 277, 277, 285, 285, 286, 286, 289, 289, 290, 290, 294, 294, 295, 295, 302, 302, 303, 303, 316, 316, 320, 320, 329, 329, 331, 331, 333, 333, 337, 337, 347, 347, 349, 349, 351, 351, 351, 351, 358, 358, 359, 359, 360, 360, 362, 362, 377, 377, 378, 378, 389, 389, 390, 390, 395, 395, 396, 396, 400, 400, 408, 408]}, "dispersion_cm-1": {"(ζ, 0, 0)": {"ζ = 0": [0, 0, 0, 57, 66, 67, 68, 69, 70, 71, 71, 73, 74, 75, 75, 78, 79, 79, "…", 399, 401, 407, 408, 408], "ζ = 1/2*": [32, 40, 57, 57, 58, 59, 59, 64, 66, 67, 67, 68, 72, 72, 75, 76, "…", 402, 402, 403, 404, 408], "ζ = 1": [52, 52, 52, 52, 58, 58, 58, 58, 59, 59, 61, 61, 70, 70, 77, 77, 80, 80, 82, 82, 84, 84, 90, 90, 91, 91, 91, 91, 92, 92, "…", 390, 390, 395, 395, 396, 396, 400, 400, 408, 408]}, "(0, ζ, 0)": {"ζ = 0": [0, 0, 0, 57, 66, 67, 68, 69, 69, 71, 71, 73, 74, 75, 75, 78, 79, 79, "…", 399, 400, 401, 408, 408], "ζ = 1/2*": [22, 23, 44, 57, 62, 63, 66, 67, 67, 67, 70, 71, 71, 71, 75, "…", 398, 401, 401, 407, 407], "ζ = 1*": [41, 41, 45, 45, 65, 65, 65, 65, 68, 68, 70, 70, 73, 73, 75, 75, 77, 77, 80, 80, 82, 82, 83, 83, 85, 85, 90, 90, 92, 92, "…", 393, 393, 396, 396, 401, 401, 403, 403, 403, 403]}, "(0, 0, ζ)": {"ζ = 0": [0, 0, 0, 57, 66, 67, 68, 69, 69, 71, 71, 73, 74, 75, 75, 78, 79, 79, "…", 395, 399, 401, 408, 408], "ζ = 1/2*": [-6, 21, 29, 43, 56, 63, 63, 66, 68, 72, 73, 73, 74, 74, 75, "…", 395, 396, 398, 400, 409, 409], "ζ = 1*": [20, 20, 40, 40, 55, 55, 60, 60, 63, 63, 73, 73, 74, 74, 76, 76, 78, 78, 81, 81, 81, 81, 85, 85, 88, 88, 88, 88, 90, 90, "…", 391, 391, 394, 394, 397, 397, 397, 397, 409, 409]}}, "density_of_states": {"bin_width_cm-1": 25, "percent_of_modes": [0, 2, 7, 12, 12, 4, 8, 11, 5, 0, 1, 9, 4, 7, 8, 7, 2]}, "mean_frequency_cm-1": 210, "mean_frequency_by_element_cm-1": {"Sr": 103, "Ga": 184, "S": 249}, "debye_temperature_of_the_mean_frequency_K": 402, "widest_gap_cm-1": 34, "branch_groups": [{"branches": 104, "range_cm-1": [0, 234], "kinetic_energy_percent": {"S": 45, "Ga": 32, "Sr": 23}}, {"branches": 64, "range_cm-1": [268, 409], "kinetic_energy_percent": {"S": 78, "Ga": 22}}], "zero_point_energy_meV_per_atom": 39.0, "vibrational_free_energy_meV_per_atom": {"50 K": 39, "100 K": 35, "200 K": 19, "298 K": -8, "600 K": -130, "1000 K": -352}, "vibrational_entropy_J_per_K_mol_atoms": {"50 K": 3.1, "100 K": 9.8, "200 K": 21.5, "298 K": 30.1, "600 K": 46.6, "1000 K": 59.1}, "isochoric_heat_capacity_J_per_K_mol_atoms": {"50 K": 6.2, "100 K": 13.3, "200 K": 20.2, "298 K": 22.5, "600 K": 24.3, "1000 K": 24.7}, "isochoric_specific_heat_at_298_K_J_per_g_K": 0.443, "mean_on_site_force_constant_N_per_m": {"Sr": 62, "Ga": 189, "S": 137}, "rms_displacement_along_one_axis_at_298_K_Å": null, "rms_displacement_along_one_axis_at_0_K_Å": null, "rms_displacement_by_axis_at_298_K_Å": null}, "ground_state": {"method": "r²SCAN", "program": "dft", "energy_above_hull_meV_per_atom": 0, "magnetic_order": "none"}, "notes_on_the_results": {"notes": ["No mode is imaginary at the wavevectors that were calculated. Between them the interpolation dips to 6i cm⁻¹ in a few modes, which is probably its own error.", "The optical frequencies at Γ are without the shift of the longitudinal modes, which takes none above the highest.", "The zone's boundary is listed only where a wave doubles the cell. The softest mode there has 41% of its kinetic energy on Ga, 32% on S and 27% on Sr. Sr moves furthest.", "The displacements are unsettled and may be far off, and the sums at 50 to 200 K are less sure than the rest, since they rest on the longest waves, which the interpolation makes too soft.", "The dispersion's lines are in the reciprocal axes of the conventional cell, and run from Γ up to the wave that doubles the primitive cell. A point with * is interpolated, which is least sure for the lowest branches, and can make a real mode imaginary. At ζ = 0 the longitudinal modes have their shift for that direction. Here the interpolation may well make the lowest modes too soft. Only the lowest and the highest modes are listed, and … stands for the rest."]}, "run_times": {"this_property": ["r²SCAN single point, 67 runs: from 22 s (56 atoms, 16 k-points) to 2.2 min (112 atoms, 8 k-points) on 16 vCPUs, summing to 68 min.", "r²SCAN DFPT permittivity and Born charges with their ground state (56 atoms, 2×2×2 k-mesh, further k-points of its own for the field's response): 3.0 min on 16 vCPUs (Intel Xeon).", "phonopy, phonon spectrum and thermal properties from given force constants (56 atoms): 34 s on 4 vCPUs (Intel Xeon).", "phonopy, phonon density of states from given force constants (56 atoms): 3 s on 4 vCPUs (Intel Xeon).", "phonopy, phonon dispersion from given force constants (56 atoms): 3 s on 4 vCPUs (Intel Xeon).", "Together these used 19 vCPU-hours."]}}